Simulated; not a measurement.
{"formula": "Ca2GeO4", "space_group": "Pnma", "property": "core-level shift in X-ray photoemission", "of": {"line": "Ca 2p", "reference": "calcium, in space group 225"}, "method": {"name": "r²SCAN without spin–orbit coupling, with a core electron taken out of one atom in a supercell of 56 atoms, and the valence electrons relaxed (ΔSCF). Our own script subtracts the reference crystal's result", "program": "VASP 6.6.1, with our DFT code and pydefect 0.10.1 for a charged supercell's images", "known_error": "In our tests on 16 lines of oxides with a gap, 11 shifts were 0.4 to 1.5 eV above the measured ones, by 1.1 on average, and the others, which were Ti's and those of the narrow-gap Bi₂O₂Se, were up to 0.8 below them."}, "notes": ["The hole leaves the supercell charged. The screening part includes a correction of +0.71 eV for its periodic images, with the electrons' permittivity of 2.9 to 3.1 that our DFT code gives in r²SCAN.", "Counted from the valence band's top, as the known error's measurements of such crystals are too, a shift tells as much of that top as of the atom's charge. Counted from the Fermi level, as most spectra are, the line would lie higher by up to that top's real distance from the conduction band. The top is r²SCAN's, whose error differs between kinds of state, so a small shift between two crystals with unlike tops may be the functional's.", "The sites of Ca are numbered as the structure lists them, and a value without a site is the mean over its atoms.", "A positive shift is a higher binding energy than the reference's. The initial-state part is from the level's depth in the ground state, and the screening part is positive where the hole is screened less well than in the reference. Satellites, vibrations and surfaces are left out.", "The level's depth is from the crystal's own cell, and the screening part from two runs of the supercell with the same settings, with the hole and without. There the hole's atom is a species of its own, and the others may have softer PAW files.", "The reference was calculated at its measured structure.", "The remaining notes are on the crystal's structure and ground state.", "The gap in r²SCAN is typically 20 to 30% too narrow, by our tests."], "caution": "The crystal's structure or ground state is in some doubt; see the notes after the results.", "values": {"binding_energy_from_the_valence_band_top_eV": 343.77, "binding_energy_shift_eV": -2.43, "initial_state_part_eV": -5.37, "screening_part_eV": 2.94, "binding_energy_from_the_valence_band_top_by_site_eV": {"Ca1": 343.74, "Ca2": 343.81}, "binding_energy_shift_by_site_eV": {"Ca1": -2.46, "Ca2": -2.39}, "initial_state_part_by_site_eV": {"Ca1": -5.38, "Ca2": -5.36}, "screening_part_by_site_eV": {"Ca1": 2.92, "Ca2": 2.97}, "counted_from": "the valence band's top", "reference_counted_from": "the Fermi level"}, "structure": {"cell": {"a": 11.388, "b": 6.778, "c": 5.238}, "sites": [["Ca", "4a", 0, 0, 0], ["Ca", "4c", 0.2204, 0.25, 0.4922], ["Ge", "4c", 0.4039, 0.25, 0.9303], ["O", "4c", 0.0461, 0.25, 0.7124], ["O", "4c", 0.4072, 0.25, 0.2634], ["O", "8d", 0.1637, 0.5438, 0.2837]], "relaxed_in": "r²SCAN", "starting_structure": "a measured one from the Crystallography Open Database"}, "ground_state": {"method": "r²SCAN", "program": "our DFT code", "energy_above_hull_meV_per_atom": 0, "magnetic_order": "none"}, "notes_on_the_results": {"notes": ["The remaining notes are on the crystal's structure and ground state.", "Learned potentials relaxed some other structures of this formula and put them higher, and DFT didn't calculate them, so one may still be lower."]}, "run_times": {"this_property": ["Our DFT code, r²SCAN DFPT permittivity and Born charges with their ground state (28 atoms, 24 k-points, further k-points of its own for the field's response): 15 s on 16 vCPUs (AMD EPYC).", "pydefect, image-charge correction: 1 s on 4 vCPUs (Intel Xeon).", "Its runs, timed or not, include those on its reference."]}}